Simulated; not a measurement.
{"formula": "Sr10(PO4)6S", "space_group": "P-3", "property": "effective masses", "method": {"name": "r²SCAN without spin–orbit coupling or phonons, as the bare bands' conductivity masses, averaged over each edge's carriers at 300 K", "program": "The DFT code and BoltzTraP2 26.3.1", "known_error": "We have no test on bands as narrow as its holes', whose masses depend strongly on the functional, and whose real carriers often hop as small polarons, while in our tests the electrons' masses of 12 semiconductors were 8% off HSE06's."}, "notes": ["A carrier's mass is the harmonic mean over directions.", "The distance to the next band is the least at one k-point, among the states within 0.1 eV of the edge.", "A density-of-states mass gives the effective density of states at 300 K, and can lie under the conductivity mass where a band isn't parabolic.", "Values are capped at 50 mₑ. A heavier mass is only rough, and the interpolation's noise can make it far too light.", "The remaining notes are on the crystal's structure and ground state.", "The gap in r²SCAN is typically 20 to 30% too narrow, by our tests."], "values": {"electron_mass_mₑ": 0.91, "electron_masses_by_direction_mₑ": {"in the ab plane": 1.3, "along c": 0.58}, "electron_density_of_states_mass_mₑ": 0.9, "effective_density_of_conduction_states_at_300_K_per_cm3": 2.1e+19, "conduction_bottom_at": "Γ", "distance_to_the_next_conduction_band_eV": 1.49, "hole_mass_mₑ": 18, "hole_masses_by_direction_mₑ": {"in the ab plane": 12, "along c": "over 50"}, "hole_density_of_states_mass_mₑ": 15, "effective_density_of_valence_states_at_300_K_per_cm3": 1.4e+21, "valence_top_at": "Γ", "distance_to_the_next_valence_band_eV": 0.0}, "structure": {"cell": {"a": 9.825, "c": 7.216}, "sites": [["Sr", "2d", "1/3", "2/3", 0.0192], ["Sr", "2d", "1/3", "2/3", 0.5212], ["Sr", "6g", 0.0133, 0.2584, 0.7583], ["P", "6g", 0.0299, 0.3993, 0.2527], ["O", "6g", 0.0661, 0.312, 0.4056], ["O", "6g", 0.0999, 0.3813, 0.0694], ["O", "6g", 0.1135, 0.5778, 0.2936], ["O", "6g", 0.1495, 0.6697, 0.7613], ["S", "1a", 0, 0, 0]], "relaxed_in": "r²SCAN", "starting_structure": "a measured one from the Crystallography Open Database"}, "ground_state": {"method": "r²SCAN", "program": "dft", "energy_above_hull_meV_per_atom": 0, "magnetic_order": "none"}, "notes_on_the_results": {"notes": ["Holes, whose edge lies at Γ: 12.2 mₑ in the ab plane and 140 along c, with a harmonic mean of 17.5. Their density-of-states mass, with all bands and valleys, is 14.7 mₑ. Two bands meet at the edge."]}, "run_times": {"this_property": ["r²SCAN single point with band energies, 5 runs (41 atoms, 18 k-points): from 15 s (bands at 20 k-points) to 80 s (bands at 320 k-points) on 16 vCPUs (AMD EPYC), summing to 4.5 min.", "BoltzTraP2, band interpolation and Boltzmann transport (41 atoms, 3 bands, 285 irreducible k-points): 2 s on 4 vCPUs (AMD EPYC).", "Together these used 72 vCPU-minutes."]}}